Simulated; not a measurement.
{"formula": "LiBaF3", "space_group": "Pm-3m", "property": "phonon spectrum", "method": {"name": "harmonic phonons by finite displacements in r²SCAN", "program": "The DFT code for the forces and phonopy 4.13 for the interpolation, with our own scripts for the force constants and sums", "known_error": "In our tests of r²SCAN on insulators without moments, the highest optical frequency at Γ, without any longitudinal shift, was typically 1.3% from the measured one (91 crystals) and the entropy at 298 K 1.2% (62), with nine in ten within about 6 and 4%, but one soft polar mode was 30% too low."}, "notes": ["The force constants are from frozen waves at 14 distinct wavevectors, on a superlattice that is at least 22 Å across.", "The LO–TO splitting is from Born charges and ε∞ found by perturbation theory with r²SCAN.", "The optical frequencies at Γ are without the shift of the longitudinal modes.", "The sums over the modes are given whether or not the crystal survives to each temperature, and leave out anharmonicity and thermal expansion.", "An instability between the calculated wavevectors could be missed, as could a weak one to a uniform strain.", "The Debye temperature is that of a Debye spectrum with the same mean frequency, and can lie far from the usual one, which rests on the sound waves.", "The dispersion's lines are in the reciprocal axes of the conventional cell, and run from Γ up to the wave that doubles the primitive cell. A point with * is interpolated, which is least sure for the lowest branches, and can make a real mode imaginary. At ζ = 0 the longitudinal modes have their shift for that direction.", "The remaining notes are on the crystal's structure and ground state.", "The gap of a halide in r²SCAN is typically 25 to 35% too narrow, by our tests."], "values": {"has_imaginary_modes": false, "highest_frequency_cm-1": 501, "optical_frequencies_at_gamma_cm-1": [138, 138, 138, 195, 195, 195, 324, 324, 324, 379, 379, 379], "highest_longitudinal_frequency_at_gamma_cm-1": 501, "frequencies_at_zone_boundary_cm-1": {"M": [72, 111, 111, 119, 205, 205, 224, 226, 226, 273, 332, 362, 377, 442, 442], "X": [75, 75, 150, 163, 163, 210, 210, 217, 257, 310, 310, 324, 378, 378, 496], "R": [99, 99, 99, 111, 111, 111, 222, 222, 279, 279, 279, 391, 429, 429, 429]}, "dispersion_cm-1": {"(ζ, 0, 0)": {"ζ = 0": [0, 0, 0, 138, 138, 195, 195, 195, 237, 324, 324, 326, 379, 379, 501], "ζ = 1/8*": [31, 31, 53, 140, 140, 197, 197, 198, 242, 322, 322, 325, 379, 379, 500], "ζ = 1/4": [56, 56, 101, 149, 149, 203, 203, 207, 251, 317, 317, 323, 378, 378, 499], "ζ = 3/8*": [70, 70, 136, 159, 159, 208, 208, 214, 257, 312, 312, 323, 378, 378, 497], "ζ = 1/2": [75, 75, 150, 163, 163, 210, 210, 217, 257, 310, 310, 324, 378, 378, 496]}, "(ζ, ζ, 0)": {"ζ = 0": [0, 0, 0, 138, 138, 195, 195, 195, 237, 324, 324, 326, 379, 379, 501], "ζ = 1/8*": [42, 43, 73, 142, 143, 191, 200, 208, 241, 314, 320, 331, 379, 386, 495], "ζ = 1/4": [68, 78, 115, 148, 167, 182, 211, 217, 269, 287, 308, 343, 378, 408, 480], "ζ = 3/8*": [73, 102, 118, 135, 187, 203, 211, 222, 250, 289, 312, 355, 377, 431, 457], "ζ = 1/2": [72, 111, 111, 119, 205, 205, 224, 226, 226, 273, 332, 362, 377, 442, 442]}, "(ζ, ζ, ζ)": {"ζ = 0": [0, 0, 0, 138, 138, 195, 195, 195, 237, 324, 324, 326, 379, 379, 501], "ζ = 1/8": [51, 51, 85, 144, 144, 184, 211, 211, 240, 313, 313, 337, 386, 386, 491], "ζ = 1/4": [87, 87, 112, 148, 148, 156, 240, 240, 268, 281, 281, 355, 404, 404, 466], "ζ = 3/8": [106, 106, 108, 119, 127, 127, 235, 235, 272, 272, 288, 373, 422, 422, 442], "ζ = 1/2": [99, 99, 99, 111, 111, 111, 222, 222, 279, 279, 279, 391, 429, 429, 429]}}, "density_of_states": {"bin_width_cm-1": 40, "percent_of_modes": [0, 6, 12, 12, 9, 11, 11, 11, 6, 8, 7, 4, 2]}, "mean_frequency_cm-1": 245, "mean_frequency_by_element_cm-1": {"Li": 399, "Ba": 104, "F": 241}, "debye_temperature_of_the_mean_frequency_K": 470, "widest_gap_cm-1": 0, "zero_point_energy_meV_per_atom": 45.6, "vibrational_free_energy_meV_per_atom": {"50 K": 45, "100 K": 43, "200 K": 30, "298 K": 8, "600 K": -101, "1000 K": -304}, "vibrational_entropy_J_per_K_mol_atoms": {"50 K": 1.9, "100 K": 7.1, "200 K": 17.7, "298 K": 25.9, "600 K": 42.1, "1000 K": 54.6}, "isochoric_heat_capacity_J_per_K_mol_atoms": {"50 K": 4.3, "100 K": 11.2, "200 K": 19.0, "298 K": 21.8, "600 K": 24.1, "1000 K": 24.6}, "isochoric_specific_heat_at_298_K_J_per_g_K": 0.542, "mean_on_site_force_constant_N_per_m": {"Li": 67, "Ba": 106, "F": 72}, "rms_displacement_along_one_axis_at_298_K_Å": {"Li": 0.107, "Ba": 0.084, "F": 0.104}, "rms_displacement_along_one_axis_at_0_K_Å": {"Li": 0.081, "Ba": 0.037, "F": 0.065}}, "measured": ["Measured: Debye temperature 417.9 K (cubic, 293 K, from elastic constants, from room-temperature elastic constants, Hill average, ultrasonic pulse).", "Measured: Debye temperature 417.9 K (single crystal, 293 K, from elastic constants, from Hill average velocities, ultrasonic pulse)."], "structure": {"cell": {"a": 3.982}, "sites": [["Li", "1a", 0, 0, 0], ["Ba", "1b", 0.5, 0.5, 0.5], ["F", "3d", 0.5, 0, 0]], "relaxed_in": "r²SCAN", "starting_structure": "a calculated one from the Materials Project"}, "ground_state": {"method": "r²SCAN", "program": "dft", "energy_above_hull_meV_per_atom": 0, "magnetic_order": "none"}, "notes_on_the_results": {"notes": ["The zone's boundary is listed only where a wave doubles the cell. The softest mode there has 100% of its kinetic energy on Ba. Ba moves furthest.", "The spectrum has no gap wider than 6 cm⁻¹."]}, "run_times": {"this_property": ["r²SCAN single point, 25 runs: from 4 s (5 atoms, 128 k-points) to 19 s (20 atoms, 32 k-points) on 4 vCPUs (AMD EPYC), summing to 5.5 min.", "r²SCAN single point, 14 runs (40 atoms, 16 k-points): 10 to 16 s each on 16 vCPUs (AMD EPYC), summing to 2.8 min.", "r²SCAN DFPT permittivity and Born charges with their ground state (5 atoms, 128 k-points, further k-points of its own for the field's response): 4 s on 4 vCPUs (AMD EPYC).", "phonopy, phonon spectrum and thermal properties from given force constants (5 atoms): 3 s on 4 vCPUs (Intel Xeon).", "phonopy, phonon density of states from given force constants (5 atoms): 5 s on 4 vCPUs (Intel Xeon).", "phonopy, phonon dispersion from given force constants (5 atoms): 2 s on 4 vCPUs (Intel Xeon).", "Together these used 68 vCPU-minutes."]}}